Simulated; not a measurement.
{"title": "The binding of Al–C pairs in Rh", "host": {"structure": "face-centred cubic", "space_group": "Fm-3m (225)", "sites_in_the_supercell": 108, "its_shortest_side_Å": 11.4}, "method": "Plane-wave PAW DFT in VASP 6.6.1, at 0 K and with no zero-point energy, in one periodic supercell of the ideal crystal. The learned potential PET-MAD proposed starts, and r²SCAN relaxed them. PBEsol and RPBE are single points on those structures, scaled to each one's own volume, and might themselves prefer others. All three share r²SCAN's corrections for a denser k-mesh and for elastic images. Relaxations were at a fixed lattice, at 420 eV on a 2×2×2 shifted mesh. The pairs' began shaken, and any symmetry that they nearly ended with was then made exact. The guests' values are from final single points at 500 eV, on a 4×4×4 shifted mesh, with Gaussian smearing of 0.2 eV extrapolated to none. The denser mesh is 6×6×6 shifted, with r²SCAN's density held, so VASP warns of its stress and forces, which aren't used. The potential relaxed 33 placings of the pair, and r²SCAN 3 of those: the nearest few, and the potential's lowest. So a lower form, or a bound one further apart, can have been missed. Sites are compared without the correction for images, with a replaced atom going to the bulk. No run with a guest had spin.", "definitions": "A binding energy is the total energy of the two lone guests' cells, less that of the pair's cell and the perfect one, so it's positive where they attract. It's corrected for each cell's elastic energy with its periodic images, by point dipoles in an anisotropic continuum, from r²SCAN's stresses and stiffness in all three methods. Each guest is on the site that r²SCAN found lowest for it alone, of those listed as tried, and may shift in a pair. Only the lowest place of each sort is given, and another, such as a second kind of void, can lie within 0.03 eV. The host lacks only the atoms that the guests replace. No further vacancy, antisite or third guest takes part, and nothing precipitates, though any of those may lie far lower. Spins are collinear, with no spin–orbit coupling. A relaxation volume is that by which the free crystal would swell, and a moment is that in the atom's own sphere. A guest's neighbours are the host's atoms up to 0.35 Å beyond its nearest. A lone guest's offset of under 0.1 Å from its site may only be left from a shaken start.", "lab_check": "Pairs of a substitutional and an interstitial guest missed our mark against measurements. For O with Ti, V and Ta in Nb, r²SCAN binds too weakly by 0.19, 0.14 and 0.24 eV (27, 25 and 80%), so its mean error is 37% of their mean binding, where the mark was 30%. The signs and the order are right. Those measurements (Lauf and Altstetter, Acta Metall. 27, 1979) rest on a model of trapping in alloys of a few per cent. No other host, and no interstitial but O, was checked.", "known_errors": "The cell's size is probably the largest error. Going from 108 to 256 atoms moved r²SCAN's binding energy of the closest pair by 0.004 eV (2%) for Al–Al in Cu and 0.005 (10%) for Cu–Cu in Al, but by 0.08 (48%) for Ti–O in Al, whose greatest fell by 0.06 (60%). So one of under about 0.1 eV may be the cell's, even where the methods agree. Relaxing at the coarser settings can leave 0.02 eV, which is 20% of a weak binding of 0.1 eV. In five cases, denser meshes moved r²SCAN's by up to 0.024 eV (at most 14% of a case's largest), and the other two methods', with the shared correction, by up to 0.04 (at most 42%). In two, a higher cutoff with harder datasets moved them by up to 0.008 eV (5%). Those tests moved a lone guest's relaxation volume by up to 1.3 Å³ (20%). A harder search with the same potential, from another seed, found no lower pair in 6 of 6 cases. All these tests were in Al or Cu, but for one of the self-consistent mesh in Mo. Halving the smearing moves a binding energy by 0.005 eV on average (5% of a weak one), and by up to 0.025. No second code has repeated these values.", "host's_volume_per_atom_Å³": {"r²SCAN": 13.77, "PBEsol": 13.5, "RPBE": 14.31}, "lone_guests_in_r²SCAN": {"Al": {"site": "in place of Rh", "neighbours_Å": "12 Rh at 2.68", "off_its_site_Å": 0.0, "Bader_charge": 2.07, "relaxation_volume_Å³": -0.2, "principal_elastic_dipoles_eV": [-0.4, -0.4, -0.4]}, "C": {"site": "between the sites", "other_sites_tried_eV_above_it": {"off-centre in a vacancy of Rh": 1.31}, "neighbours_Å": "6 Rh at 2.00", "Bader_charge": -0.56, "relaxation_volume_Å³": 8.2, "principal_elastic_dipoles_eV": [14.5, 14.5, 14.5]}}, "pairs": [{"distance_Å": 2.17, "binding_energy_eV": {"r²SCAN": -0.324, "PBEsol": -0.327, "RPBE": -0.317}, "of_which_the_corrections_eV": {"for_images": -0.001, "to_the_densest_mesh": 0.014}, "r²SCAN": {"shared_neighbours": 4, "change_in_relaxation_volume_Å³": -0.2, "host's_largest_move_Å": 0.14, "Al": {"neighbours_Å": "4 Rh at 2.59, 4 Rh at 2.71, 4 Rh at 2.85", "off_its_site_Å": 0.16, "Bader_charge": 2.11}, "C": {"neighbours_Å": "1 Rh at 1.93, 4 Rh at 1.99", "Bader_charge": -0.82}}}, {"distance_Å": 3.36, "binding_energy_eV": {"r²SCAN": 0.111, "PBEsol": 0.123, "RPBE": 0.113}, "of_which_the_corrections_eV": {"for_images": -0.001, "to_the_densest_mesh": 0.013}, "r²SCAN": {"shared_neighbours": 3, "change_in_relaxation_volume_Å³": -0.1, "host's_largest_move_Å": 0.1, "Al": {"neighbours_Å": "3 Rh at 2.65, 6 Rh at 2.69, 3 Rh at 2.70", "off_its_site_Å": 0.04, "Bader_charge": 2.06}, "C": {"neighbours_Å": "3 Rh at 1.99, 3 Rh at 2.00", "Bader_charge": -0.55}}}, {"distance_Å": 4.27, "binding_energy_eV": {"r²SCAN": 0.05, "PBEsol": 0.042, "RPBE": 0.04}, "of_which_the_corrections_eV": {"for_images": -0.002, "to_the_densest_mesh": 0.009}, "r²SCAN": {"shared_neighbours": 1, "change_in_relaxation_volume_Å³": -0.2, "host's_largest_move_Å": 0.12, "Al": {"neighbours_Å": "1 Rh at 2.62, 1 Rh at 2.66, 3 Rh at 2.67, 3 Rh at 2.68, 2 Rh at 2.69, 2 Rh at 2.70", "off_its_site_Å": 0.02, "Bader_charge": 2.08}, "C": {"neighbours_Å": "2 Rh at 2.00, 4 Rh at 2.01", "Bader_charge": -0.56}}}], "greatest_binding_energy_of_these_eV": {"r²SCAN": 0.111, "PBEsol": 0.123, "RPBE": 0.113}, "the_methods'_agreement": {"the_closest_form": "repels in r²SCAN, PBEsol and RPBE", "each_method's_lowest_form": "attracts in r²SCAN, PBEsol and RPBE", "methods_that_prefer_another_form_than_r²SCAN's_by_over_0.02_eV": "none"}, "pairing_constant": {"about": "The number of pairs over the product of the lone guests' numbers, all three counted per host atom, in a dilute solution at equilibrium. It's summed over the listed forms that bind, each by its number of orientations, and has no vibrational or magnetic entropy, so it's good only to an order of magnitude at best. It's less sure where a lone guest rattles on its site, as F does in Cu, whose 24 orientations could as well count as one. The guests may not move fast enough to reach it.", "log10_at_100_°C": {"r²SCAN": 2.6, "PBEsol": 2.7, "RPBE": 2.5}, "log10_at_400_°C": {"r²SCAN": 2.0, "PBEsol": 2.1, "RPBE": 2.0}}, "atoms_near_r²SCAN's_lowest_pair_Å": "Al 0.00 0.00 0.00; C -1.94 -1.94 1.94; Rh -1.93 -3.93 1.93; Rh -3.93 -1.93 1.93; Rh -1.93 -1.93 3.93; Rh -1.91 0.06 1.91; Rh -1.91 -1.91 -0.06; Rh 0.06 -1.91 1.91; Rh 1.88 1.88 0.02; Rh -0.02 1.88 -1.88; Rh 1.88 -0.02 -1.88; Rh -1.92 1.88 0.01; Rh -0.01 1.88 1.92; Rh 1.88 -0.01 1.92; Rh -1.92 -0.01 -1.88; Rh 1.88 -1.92 0.01; Rh -0.01 -1.92 -1.88; Rh -3.86 -3.86 3.86; Rh -3.87 0.01 3.87; Rh -3.87 -3.87 -0.01; Rh 0.01 -3.87 3.87; Rh -3.85 0.01 -0.01; Rh 0.01 0.01 3.85; Rh 0.01 -3.85 -0.01", "run_times": ["a reference's energy against its size, by r²SCAN in VASP (1 atoms): 79 s on 32 vCPUs (AMD EPYC).", "a reference's energy against its size, by PBEsol in VASP (1 atoms): 105 s on 32 vCPUs (AMD EPYC).", "a reference's energy against its size, by RPBE in VASP (1 atoms): 43 s on 32 vCPUs (AMD EPYC).", "a relaxation by r²SCAN at the quick settings, in VASP, 9 runs (108 to 109 atoms): 1,508 to 2,647 s each on 32 vCPUs (AMD EPYC, Intel Xeon).", "the strained host, for its stiffness, by r²SCAN in VASP, 6 runs (1 atoms): 308 to 544 s each on 32 vCPUs (AMD EPYC, Intel Xeon).", "tests of the perfect cell for a distortion and a moment, by r²SCAN in VASP (108 atoms): 8,045 s on 32 vCPUs (AMD EPYC).", "a single point by r²SCAN at the final settings, and on a denser mesh with its density held, in VASP, 7 runs (108 to 109 atoms): 3,075 to 15,614 s each on 32 vCPUs (AMD EPYC, Intel Xeon).", "a search with the learned potential PET-MAD, 6 runs: 38 to 135 s each on 8 vCPUs (AMD EPYC, Intel Xeon).", "a single point by PBEsol at the final settings, in VASP, 6 runs (108 to 109 atoms): 488 to 3,058 s each on 32 vCPUs (AMD EPYC, Intel Xeon).", "a single point by RPBE at the final settings, in VASP, 6 runs (108 to 109 atoms): 757 to 2,894 s each on 32 vCPUs (AMD EPYC, Intel Xeon)."]}